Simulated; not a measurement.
{"formula": "K2MgSnTe4", "space_group": "I-42m", "property": "relaxed structure and formation energy", "method": {"name": "r²SCAN+rVV10", "program": "dft"}, "notes": ["A learned potential took the relaxation's first steps, and DFT finished it. No distortion of lower symmetry was looked for, except any that an order of spins or orbitals brings, so the crystal may be unstable against one.", "The values with spin–orbit coupling rest on a further run, with no atom moved. All the others leave it out.", "The hull is built from a list of measured and predicted phases of these elements, in the same method. Most of those were relaxed by a learned potential and then loosely by DFT, which in a few left the potential's cell as it was.", "The formation energy is relative to bcc K, hcp Mg, grey Sn and trigonal Te.", "Our list of phases has no other structure of this formula, so none was compared.", "The gap in r²SCAN+rVV10 is typically 20 to 30% too narrow, by our tests.", "With spin–orbit coupling a gap in r²SCAN+rVV10 is usually too narrow, so it needn't be nearer the real one than the gap without."], "values": {"formation_energy_eV_per_atom": -0.912, "energy_above_hull_meV_per_atom": 0, "cohesive_energy_eV_per_atom": 3.06, "band_gap_eV": 1.22, "gap_is_direct": false, "least_direct_gap_eV": 1.34, "density_g_per_cm3": 4.5, "volume_Å3_per_atom": 33.72, "magnetic_order": "none", "formation_energy_with_spin_orbit_eV_per_atom": -0.907, "band_gap_with_spin_orbit_eV": 1.1, "least_direct_gap_with_spin_orbit_eV": 1.34, "dimensions_of_bonding": 3, "is_polar": false, "nearest_neighbours_Å": {"Sn–Te": 2.77, "Mg–Te": 2.84, "K–Te": 3.64}, "neighbours": {"K": "8 Te (4 at 3.64 and 4 at 3.69 Å) and 2 K at 3.64 Å", "Mg": "4 Te at 2.84 Å [MgTe₄ tetrahedron, angles 98 to 116°]", "Sn": "4 Te at 2.77 Å [SnTe₄ tetrahedron, angles 101 to 114°]", "Te": "1 Sn at 2.77 Å, 1 Mg at 2.84 Å and 4 K (2 at 3.64 and 2 at 3.69 Å)"}, "shortest_distances_of_other_pairs_Å": {"Mg–Sn": 3.64}, "lowest_mixture_of_other_formulas": [{"formula": "K2SnTe3", "space_group": "Cmce", "share_of_atoms": 0.75, "formation_energy_eV_per_atom": -0.839, "structure_is_from": "the Materials Project"}, {"formula": "MgTe", "space_group": "P6_3mc", "share_of_atoms": 0.25, "formation_energy_eV_per_atom": -1.029, "structure_is_from": "the Materials Project"}], "energy_above_that_mixture_meV_per_atom": -26}, "structure": {"cell": {"a": 8.612, "c": 7.274}, "sites": [["K", "4c", 0, 0.5, 0], ["Mg", "2a", 0, 0, 0], ["Sn", "2b", 0, 0, 0.5], ["Te", "8i", 0.1754, 0.1754, 0.2571]], "relaxed_in": "r²SCAN+rVV10", "before_relaxation": {"source": "a calculated one, made by putting other elements into a structure from the Materials Project or the Crystallography Open Database and relaxing it with the learned potential PET-OMat", "space_group": "I-42m", "cell": {"a": 8.775, "c": 7.436}, "sites": [["K", "4c", 0, 0.5, 0], ["Mg", "2a", 0, 0, 0], ["Sn", "2b", 0, 0, 0.5], ["Te", "8i", 0.1731, 0.1731, 0.2562]]}}, "notes_on_the_results": {"notes": ["Through its 4 Te, Mg shares edges with 2 Sn. Through its 4 Te, Sn shares edges with 2 Mg. That count leaves out K.", "The relaxed crystal is itself among the listed phases, one from Alexandria.", "No moments survive from a start with parallel spins.", "The band gap is indirect, from a point near k = (0.23, 0.23, 0) to the zone-boundary point k = (1, 0, 0). The least direct gap lies at the zone-boundary point k = (1, 0, 0). Here k is in the reciprocal axes of the conventional cell."], "on_the_method": {"known_error": "On compounds with a large volume per atom in our tests, it missed measured formation enthalpies by 0.06 eV per atom and volumes by 1.7% on average. Its competing phases and elements may have used any of our builds. Put on one zero, their energies agreed within 0.13 meV per atom in nine of ten, but about one magnetic run in fifty ended in another state."}}, "run_times": {"relaxation_and_ground_state": ["The learned potential PET-MAD, first guess at the structure, which DFT may not use (8 atoms): 10 s on 4 vCPUs (Intel Xeon).", "r²SCAN+rVV10 single point, 3 runs (8 atoms): from 4 s (3×3×3 k-mesh) to 16 s (32 k-points, spin-polarised) on 4 vCPUs, summing to 35 s.", "r²SCAN+rVV10 relaxation (8 atoms, 32 k-points, 5 steps): 23 s on 4 vCPUs (Intel Xeon Platinum 8259CL).", "r²SCAN+rVV10 single point with band energies, 2 runs (8 atoms, 32 k-points): 13 s (bands at 12 k-points) and 16 s (bands at 37 k-points) on 4 vCPUs (Intel Xeon 6975P-C).", "r²SCAN+rVV10+SOC single point with band energies (8 atoms, 3×3×3 k-mesh, bands at 8 k-points): 63 s on 4 vCPUs (AMD EPYC 7R43).", "r²SCAN+rVV10+SOC single point with band energies (8 atoms, 3×3×3 k-mesh, with a search for the band edges over many further k-points): 3 s on one H100 GPU.", "Together these used 11 vCPU-minutes and 3 s of an H100."]}}